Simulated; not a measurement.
{"formula": "LiP", "space_group": "P2_1/c", "property": "spin–orbit splittings at the band edges", "method": {"name": "r²SCAN with spin–orbit coupling", "program": "dft", "known_error": "In our tests on 11 semiconductors with no atom heavier than tellurium, r²SCAN's split-off energies were typically 5% under the measured ones (in Carrier and Wei, arXiv:cond-mat/0403409), while its gaps are usually too narrow, and its spin splittings have had only one test against measurement (Sakano et al., arXiv:1205.3005)."}, "notes": ["The bands, and so the gap, were made self-consistent with spin–orbit coupling, with no atom moved.", "The crystal has an inversion, which with time reversal keeps every level twofold, so no band's spins are split.", "Coordinates of k are in the reciprocal axes of the conventional cell.", "The remaining notes are on the crystal's structure and ground state.", "The gap in r²SCAN is typically 20 to 30% too narrow, by our tests."], "values": {"r²SCAN_gap_without_the_coupling_eV": 1.1, "r²SCAN_gap_with_the_coupling_eV": 1.1, "valence_top_at": "near k = (0.46, 0.37, 0)", "conduction_bottom_at": "Γ", "valence_spin_splitting_meV": 0, "valence_spin_splitting_coefficient_α_eV_Å": 0, "conduction_spin_splitting_meV": 0, "conduction_spin_splitting_coefficient_α_eV_Å": 0}, "structure": {"cell": {"a": 5.602, "b": 4.948, "c": 10.236, "beta": 117.98}, "sites": [["Li", "4e", 0.2159, 0.1132, 0.329], ["Li", "4e", 0.2266, 0.6587, 0.5308], ["P", "4e", 0.3059, 0.157, 0.6127], ["P", "4e", 0.3167, 0.6057, 0.2923]], "relaxed_in": "r²SCAN", "starting_structure": "a measured one from the Crystallography Open Database"}, "ground_state": {"method": "r²SCAN", "program": "dft", "energy_above_hull_meV_per_atom": 0, "magnetic_order": "none"}, "notes_on_the_results": {"notes": ["Without the coupling, neither edge is a threefold level that lies clear of the other bands, so no split-off energy is given."]}, "run_times": {"this_property": ["r²SCAN+SOC single point with band energies (16 atoms, 36 k-points, with a search for the band edges over many further k-points): 9 s on 16 vCPUs (AMD EPYC)."]}}